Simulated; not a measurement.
{"formula": "AcHgIO6", "space_group": "P312", "property": "spin–orbit splittings at the band edges", "method": {"name": "r²SCAN with spin–orbit coupling", "program": "dft", "known_error": "In our tests on 11 semiconductors with no atom heavier than tellurium, r²SCAN's split-off energies were typically 5% under the measured ones (in Carrier and Wei, arXiv:cond-mat/0403409), while its gaps are usually too narrow, and its spin splittings have had only one test against measurement (Sakano et al., arXiv:1205.3005)."}, "notes": ["The bands, and so the gap, were made self-consistent with spin–orbit coupling, with no atom moved.", "Coordinates of k are in the reciprocal axes of the conventional cell.", "The remaining notes are on the crystal's structure and ground state.", "The gap in r²SCAN is typically 20 to 30% too narrow, by our tests."], "structure": {"cell": {"a": 5.644, "c": 5.122}, "sites": [["Hg", "1a", 0, 0, 0], ["Ac", "1d", "1/3", "2/3", 0.5], ["I", "1e", "2/3", "1/3", 0], ["O", "6l", 0.3943, 0.0591, 0.7873]], "relaxed_in": "r²SCAN", "starting_structure": "a calculated one from the Alexandria database"}, "values": {"r²SCAN_gap_without_the_coupling_eV": 2.06, "r²SCAN_gap_with_the_coupling_eV": 1.97, "valence_top_at": "near k = (0, 0, 0.33)", "conduction_bottom_at": "Γ", "valence_spin_splitting_meV": 110, "conduction_spin_splitting_meV": 0, "conduction_spin_splitting_coefficient_α_eV_Å": "under 0.05"}, "ground_state": {"method": "r²SCAN", "program": "dft", "energy_above_hull_meV_per_atom": 0, "magnetic_order": "none"}, "notes_on_the_results": {"notes": ["Without the coupling, neither edge is a threefold level that lies clear of the other bands, so no split-off energy is given.", "Spins at the valence edge: the band's two branches lie 107 meV apart, with their spins along [0 0 1]. The edge is a valley away from the k-points at which time reversal makes them meet, so it has no linear coefficient. Of such points the band comes nearest to the edge at A, 32 meV lower, near which its branches part by 2αk, with α of 0.31 eV Å along [0 0 1] and next to nothing across it.", "Spins at the conduction edge: the band's two branches lie within 1 meV of each other. Near Γ they have no splitting that is linear in k, or one with a coefficient under 0.05 eV Å. The fit gives about 0.018, which is too small to be resolved here."]}, "run_times": {"this_property": ["r²SCAN+SOC single point with band energies (9 atoms, 80 k-points, with a search for the band edges over many further k-points): 32 s on 16 vCPUs (AMD EPYC)."]}}